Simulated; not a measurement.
{"series": "Li on In's site in In2O3, at each charge, as a scatterer of heat", "what_changes": "the charge", "about": "These values are gathered from the members' own records, and the series may have further members that aren't given here. A pair of members is compared in the methods that have both. The methods disagree on it if two put it in opposite orders, each by more than any stated margin, and it's otherwise too close to tell if one is within that margin. Signs are counted likewise. A percentage is null where the mean size is within the margin. Agreement between methods doesn't show that they're right.", "quantities": [{"quantity": "the thermal resistivity that 1e20 defects per cm³ add at 300 K, in m K/kW", "methods_and_checks": ["Each value is from VASP's force constants in that method, our T-matrix for one defect, and phono3py's Boltzmann equation, with our own sum over the three lowest branches. HSE06 and PBEsol take part of their force constants from r²SCAN, so the three aren't independent. Scattering by free carriers is left out, and for dopants that give them the measured added resistivity is typically four times r²SCAN's. For other impurities r²SCAN's is typically off by a factor of 1.6, either way. Both missed our pass mark of 1.5. Defects nearly always lower the conductivity, so the tally of signs says little here."], "members": [{"member": "a charge of +1", "note": "It's rough in r²SCAN and HSE06, for a reason that its own record gives. It's at 24d (0.2838, 0, 0.25).", "r²SCAN": 32.6, "HSE06": 23.2, "PBEsol": 38.0}, {"member": "a charge of −2", "note": "It's rough in every method, for a reason that its own record gives. It's at 24d (0.2838, 0, 0.25).", "r²SCAN": 18.5, "HSE06": 23.7, "PBEsol": 16.5}], "agreement": {"all methods": {"on_each_member's_sign": {"agree": 2, "disagree": 0}, "on_each_pair's_order": {"agree": 0, "disagree": 1}}, "HSE06 against r²SCAN": {"on_each_member's_sign": {"agree": 2, "disagree": 0}, "on_each_pair's_order": {"agree": 0, "disagree": 1}, "mean_difference": -2.1, "mean_absolute_difference_as_percent_of_the_mean_size": 28.6, "mean_absolute_difference_in_changes_between_members_as_percent_of_their_mean_size": 103.5}, "PBEsol against r²SCAN": {"on_each_member's_sign": {"agree": 2, "disagree": 0}, "on_each_pair's_order": {"agree": 1, "disagree": 0}, "mean_difference": 1.7, "mean_absolute_difference_as_percent_of_the_mean_size": 14.5, "mean_absolute_difference_in_changes_between_members_as_percent_of_their_mean_size": 52.5}}}, {"quantity": "the fall in the conductivity, as a mean over directions, at 300 K with 1e20 defects per cm³, in per cent", "methods_and_checks": ["Each value is from VASP's force constants in that method, our T-matrix for one defect, and phono3py's Boltzmann equation, with our own sum over the three lowest branches. HSE06 and PBEsol take part of their force constants from r²SCAN, so the three aren't independent. Scattering by free carriers is left out, and for dopants that give them the measured added resistivity is typically four times r²SCAN's. For other impurities r²SCAN's is typically off by a factor of 1.6, either way. Both missed our pass mark of 1.5. Defects nearly always lower the conductivity, so the tally of signs says little here."], "members": [{"member": "a charge of +1", "note": "It's rough in r²SCAN and HSE06, for a reason that its own record gives. It's at 24d (0.2838, 0, 0.25).", "r²SCAN": 29.6, "HSE06": 22.2, "PBEsol": 31.7}, {"member": "a charge of −2", "note": "It's rough in every method, for a reason that its own record gives. It's at 24d (0.2838, 0, 0.25).", "r²SCAN": 19.3, "HSE06": 22.6, "PBEsol": 16.8}], "agreement": {"margin": 1.0, "all methods": {"on_each_member's_sign": {"agree": 2, "disagree": 0}, "on_each_pair's_order": {"agree": 0, "disagree": 0, "too_close_to_tell": 1}}, "HSE06 against r²SCAN": {"on_each_member's_sign": {"agree": 2, "disagree": 0}, "on_each_pair's_order": {"agree": 0, "disagree": 0, "too_close_to_tell": 1}, "mean_difference": -2.05, "mean_absolute_difference_as_percent_of_the_mean_size": 21.9, "mean_absolute_difference_in_changes_between_members_as_percent_of_their_mean_size": 103.9}, "PBEsol against r²SCAN": {"on_each_member's_sign": {"agree": 2, "disagree": 0}, "on_each_pair's_order": {"agree": 1, "disagree": 0}, "mean_difference": -0.2, "mean_absolute_difference_as_percent_of_the_mean_size": 9.4, "mean_absolute_difference_in_changes_between_members_as_percent_of_their_mean_size": 44.7}}}, {"quantity": "the guest's mean stiffness against being moved alone, as a change in per cent from that of the atom that it replaces", "methods_and_checks": ["Each value is from VASP's force constants in that method, our T-matrix for one defect, and phono3py's Boltzmann equation, with our own sum over the three lowest branches. HSE06 and PBEsol take part of their force constants from r²SCAN, so the three aren't independent. Scattering by free carriers is left out, and for dopants that give them the measured added resistivity is typically four times r²SCAN's. For other impurities r²SCAN's is typically off by a factor of 1.6, either way. Both missed our pass mark of 1.5."], "members": [{"member": "a charge of +1", "note": "It's rough in r²SCAN and HSE06, for a reason that its own record gives. It's at 24d (0.2838, 0, 0.25).", "r²SCAN": -79.0, "HSE06": -80.0, "PBEsol": -80.0}, {"member": "a charge of −2", "note": "It's rough in every method, for a reason that its own record gives. It's at 24d (0.2838, 0, 0.25).", "r²SCAN": -87.0, "HSE06": -87.0, "PBEsol": -87.0}], "agreement": {"margin": 2.0, "all methods": {"on_each_member's_sign": {"agree": 2, "disagree": 0}, "on_each_pair's_order": {"agree": 1, "disagree": 0}}, "HSE06 against r²SCAN": {"on_each_member's_sign": {"agree": 2, "disagree": 0}, "on_each_pair's_order": {"agree": 1, "disagree": 0}, "mean_difference": -0.5, "mean_absolute_difference_as_percent_of_the_mean_size": 0.6, "mean_absolute_difference_in_changes_between_members_as_percent_of_their_mean_size": 12.5}, "PBEsol against r²SCAN": {"on_each_member's_sign": {"agree": 2, "disagree": 0}, "on_each_pair's_order": {"agree": 1, "disagree": 0}, "mean_difference": -0.5, "mean_absolute_difference_as_percent_of_the_mean_size": 0.6, "mean_absolute_difference_in_changes_between_members_as_percent_of_their_mean_size": 12.5}}}]}